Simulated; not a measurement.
{"formula": "CuInTe2", "space_group": "I-42d", "property": "relaxed structure and ground state", "method": {"name": "rev-vdW-DF2", "program": "VASP 6.6.1", "in_general": "The crystal is relaxed with density functional theory in VASP, a plane-wave PAW code, using rev-vdW-DF2, a nonlocal van der Waals functional, with spin. DFT starts from a learned potential's guess (PET-MAD or PET-OMat) where that lies near the starting structure, and from the starting structure too where the guess goes far. A few collinear magnetic orders are tried wherever a moment survives, and the relaxation keeps the starting symmetry unless such an order lowers it. All this is at 0 K, for perfectly ordered crystals, without zero-point energy, spin–orbit coupling or a Hubbard U. VASP gives the energies, forces and stresses, and our own optimiser moves the atoms and the cell, with the stress corrected for the finite cutoff."}, "structure": {"cell": {"a": 6.252, "c": 12.551}, "sites": [["Cu", "4a", 0, 0, 0], ["In", "4b", 0, 0, 0.5], ["Te", "8d", 0.2142, 0.25, 0.125]], "relaxed_in": "rev-vdW-DF2", "starting_structure": "a measured one from the Crystallography Open Database", "before_relaxation": {"space_group": "I-42d", "cell": {"a": 6.167, "c": 12.34}, "sites": [["Cu", "4a", 0, 0, 0], ["In", "4b", 0, 0, 0.5], ["Te", "8d", 0.225, 0.25, 0.125]]}}, "values": {"volume_Å3_per_atom": 30.66, "density_g_per_cm3": 5.87, "formation_energy_eV_per_atom": -0.224, "band_gap_eV": 0.0, "magnetic_order": "none"}, "measured": ["Measured at an unlisted temperature: a = 6.167 Å and c = 12.340 Å (Hahn et al., Zeitschrift für anorganische und allgemeine Chemie 271, 153, 1953; COD 1542207). The relaxed volume is 4.5% larger. In the measured cell, the relaxed fractional coordinates put every atom within 0.07 Å of its measured place."], "notes_on_the_results": {"notes": ["Relaxed CuInTe₂: space group I-42d, 8 atoms in the primitive cell, 30.66 Å³ per atom, 5.87 g/cm³", "Neighbours: Cu has 4 Te at 2.59 Å [CuTe₄ tetrahedron, angles 105 to 112°]. In has 4 Te at 2.85 Å [InTe₄ tetrahedron]. Te has 2 Cu at 2.59 Å and 2 In at 2.85 Å.", "Formation energy: −0.224 eV per atom, from fcc Cu (space group Fm-3m), tetragonal In (space group I4/mmm) and trigonal Te (space group P3_121).", "Magnetism: no moments. No lower state came from starting with parallel spins.", "Band gap (rev-vdW-DF2): none, or under 0.05 eV, as the valence and conduction bands touch or nearly do. The density of states at the Fermi level, averaged over about 0.1 eV, is under 0.02 per eV per atom."]}, "run_times": {"this_calculation": ["VASP, rev-vdW-DF2 single point, 4 runs (8 atoms): from 35 s (16 k-points, spin-polarised, light settings) to 67 s (200 k-points) on 16 vCPUs (AMD EPYC), summing to 3.5 min.", "The learned potential PET-OMat, finite-difference Hessian to precondition DFT's relaxation (8 atoms): 10 s on 4 vCPUs (AMD EPYC).", "VASP, rev-vdW-DF2 relaxation (8 atoms, 75 k-points, 3 steps): 91 s on 16 vCPUs (AMD EPYC).", "VASP, rev-vdW-DF2 single point with band energies (8 atoms, 200 k-points, bands at 218 k-points): 4.6 min on 16 vCPUs (AMD EPYC).", "Together these used 2.6 vCPU-hours."]}}